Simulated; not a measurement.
{"material": "amorphous Si₁O₀.₄₄N₁.₀₄ on monolayer MoS₂", "family": "amorphous insulators on monolayer channels", "design": {"channel": "MoS2", "host": "Si", "guest": null, "share": 0.5, "nitrogen": 0.7}, "what": "one periodic stack of amorphous Si₁O₀.₄₄N₁.₀₄ and monolayer MoS₂, with two interfaces", "formula": "Mo12H8N60O26S24Si56", "method": "A stack is periodic, with one perfect trigonal prismatic sheet of 12 formula units between the two faces of a film of the insulator. The film was melted and quenched alone by the learned potential PET-MAD, with every mass set to 25 u, and four hydrogens on each face, which extra anions balance (two H₂O in an oxide). Restraints kept it within 21 Å, the anions apart, and each hydrogen on an anion near its face. That potential, with D3's dispersion, laid the sheet on the film and set the stack's height. Then r²SCAN+rVV10 relaxed its atoms for up to about eight steps at Γ, and r²SCAN at one other k-point lined up the sheet and the film's middle by the potentials at their atoms. The insulator's edges are medians over 5 cells of the glass alone, which PET-MAD quenched and r²SCAN relaxed. They are from PBE0 with 1/ε∞ of exact exchange, in one snapshot of PET-MAD's zero-point and 300 K vibrations. The sheet is cut from the 2H crystal, as r²SCAN+rVV10 relaxes that. Its edges are the free sheet's in HSE06, each moved as spin–orbit coupling moves r²SCAN's. The code is our DFT code, but for the crystal, the spin–orbit shifts and the glass's ε∞, which are VASP's.", "check_against_measurements": {"summary": "This method failed its check, against 20 barriers for holes by photoemission on MoS₂ and WS₂ of one or more layers. A change of insulator was 1.31 eV off (root mean square), where 0.5 was allowed and predicting no change gives 1.28. The values were 1.0 eV off, and the worst, one each of TiO₂ and ZnO, 2.5 eV. Three changes of channel on silica were 0.95 eV off, against 0.57. Six conduction edges by internal photoemission were from 0.4 eV too low to 1.4 eV too high. These figures are from before hydrogen was tethered to the anions in the melt. The channel's gap, which the barrier for electrons subtracts, is unchecked, as are the density, the permittivity and the bonds.", "properties": {}}, "caveats": ["The barriers rest on the dipoles of the film's faces, which the potential and the assumed amount of hydrogen set, and the standard errors leave that out. The potential feels no long-range field, and nothing keeps a film unpolarised. So a stack's barriers are for the film's middle, between faces whose own can differ by 2 eV. An insulator that is grown on a sheet may meet it quite differently, and its screening of the sheet's gap isn't included.", "A stack has a gap if r²SCAN gives it over 0.3 eV at its one k-point. The others are averaged in, and the mean is unsound if they are the majority.", "By our own rule, a cell is partly crystallised if its cations' strongest Bragg peak is over half a perfect crystal's. Glassy ones have 0.15 to 0.4 of it, and some lie between.", "The hybrid's gaps of these glasses can miss those of real films by about 2 eV either way. Silica's is 9.9 eV against a measured 8.9 (Afanas'ev and Stesmans, 2000).", "The quick quench leaves defects in some films, such as molecules of water, or silicon with under four anions."], "this_stack": {"electron_barrier_ev": 2.797, "hole_barrier_ev": 0.903, "r2scan_gap_at_one_k_point_ev": 0.94}, "mean_of_all_stacks": {"electron_barrier_ev": null, "hole_barrier_ev": null, "percent_with_a_gap": 43.75}, "partly_crystallised": false, "strongest_bragg_peak_of_the_cations": 0.235, "closest_pair_across_without_hydrogen": {"atoms": "S–N", "angstrom": 2.86}, "hydrogens_on_no_anion": 0, "oxygens_with_two_or_more_hydrogens": 0, "silicons_with_under_four_anions": 6, "quench_ps": 14.7, "structure_from_learned_potential": {"lattice_angstrom": [[11.0, 0.0, 0.0], [-5.5, 9.526, 0.0], [0.0, 0.0, 25.545]], "sites_fractional": [["Mo", 0.1491, 0.6644, 0.0735], ["S", 0.8155, 0.3308, 0.0123], ["S", 0.817, 0.3332, 0.1342], ["Mo", 0.3162, 0.9988, 0.0737], ["S", 0.9832, 0.6637, 0.0118], ["S", 0.9821, 0.6651, 0.1336], ["Mo", 0.1501, 0.1657, 0.0732], ["S", 0.8159, 0.8316, 0.0116], ["S", 0.8195, 0.832, 0.1316], ["Mo", 0.3151, 0.4975, 0.0731], ["S", 0.9837, 0.1662, 0.012], ["S", 0.9827, 0.1652, 0.1338], ["Mo", 0.4818, 0.8316, 0.0733], ["S", 0.1493, 0.4983, 0.0123], ["S", 0.1494, 0.4982, 0.1342], ["Mo", 0.4824, 0.3313, 0.0732], ["S", 0.1515, 0.0002, 0.0121], ["S", 0.1488, 0.9983, 0.1338], ["Mo", 0.649, 0.6643, 0.0722], ["S", 0.3163, 0.3319, 0.0124], ["S", 0.3165, 0.3323, 0.1341], ["Mo", 0.8167, 0.9992, 0.0724], ["S", 0.4811, 0.6649, 0.0119], ["S", 0.482, 0.6639, 0.1333], ["Mo", 0.6493, 0.1662, 0.0739], ["S", 0.3147, 0.8317, 0.0133], ["S", 0.3157, 0.8316, 0.1345], ["Mo", 0.816, 0.4979, 0.0728], ["S", 0.4826, 0.1645, 0.0126], ["S", 0.4825, 0.1661, 0.1345], ["Mo", 0.9847, 0.8317, 0.0719], ["S", 0.6491, 0.4972, 0.0117], ["S", 0.6498, 0.4993, 0.1335], ["Mo", 0.9828, 0.332, 0.0732], ["S", 0.6485, 0.0006, 0.013], ["S", 0.65, 0.9984, 0.1341], ["N", 0.2323, 0.7459, 0.3703], ["N", 0.6843, 0.2162, 0.7974], ["O", 0.7597, 0.492, 0.7613], ["N", 0.7368, 0.0634, 0.4473], ["Si", 0.1814, 0.7262, 0.7144], ["N", 0.189, 0.7989, 0.6555], ["Si", 0.6462, 0.0573, 0.5057], ["O", 0.8624, 0.7663, 0.5101], ["Si", 0.3009, 0.6423, 0.795], ["N", 0.8487, 0.0549, 0.8387], ["O", 0.1163, 0.5348, 0.4869], ["O", 0.6833, 0.7839, 0.2291], ["N", 0.2484, 0.4612, 0.7886], ["Si", 0.0294, 0.8732, 0.8618], ["Si", 0.5031, 0.2267, 0.4594], ["Si", 0.1541, 0.8462, 0.3943], ["Si", 0.1546, 0.2269, 0.5697], ["N", 0.3218, 0.1701, 0.4601], ["Si", 0.5765, 0.6717, 0.7974], ["O", 0.7257, 0.7602, 0.8274], ["Si", 0.7101, 0.3345, 0.5472], ["O", 0.9459, 0.3803, 0.3287], ["O", 0.0502, 0.9271, 0.6237], ["N", 0.1228, 0.3122, 0.2734], ["N", 0.126, 0.5841, 0.2769], ["O", 0.319, 0.3089, 0.882], ["Si", 0.7157, 0.7253, 0.5428], ["O", 0.4137, 0.9723, 0.8073], ["N", 0.3185, 0.2903, 0.5956], ["N", 0.4779, 0.7223, 0.3119], ["Si", 0.3149, 0.1665, 0.3931], ["N", 0.9245, 0.0199, 0.7289], ["Si", 0.288, 0.1583, 0.7394], ["Si", 0.9307, 0.1448, 0.6837], ["Si", 0.6447, 0.8175, 0.286], ["Si", 0.0019, 0.9254, 0.7427], ["N", 0.1699, 0.9875, 0.7205], ["N", 0.8164, 0.3592, 0.421], ["N", 0.0217, 0.2762, 0.442], ["Si", 0.4049, 0.1913, 0.5923], ["N", 0.5395, 0.7558, 0.6271], ["N", 0.2591, 0.1339, 0.2714], ["N", 0.1244, 0.8824, 0.4597], ["N", 0.3161, 0.5083, 0.6752], ["Si", 0.7661, 0.8713, 0.711], ["Si", 0.1276, 0.7123, 0.3144], ["N", 0.5324, 0.0886, 0.4659], ["Si", 0.9404, 0.2622, 0.5766], ["Si", 0.5912, 0.4287, 0.3692], ["N", 0.2259, 0.2418, 0.3677], ["O", 0.6673, 0.9779, 0.2805], ["N", 0.7364, 0.4627, 0.3278], ["N", 0.0976, 0.0676, 0.536], ["Si", 0.2149, 0.0385, 0.5], ["O", 0.4575, 0.0519, 0.2798], ["N", 0.5458, 0.689, 0.5207], ["N", 0.5988, 0.7293, 0.7318], ["N", 0.3095, 0.4654, 0.4542], ["O", 0.3421, 0.0855, 0.6427], ["Si", 0.405, 0.7707, 0.3656], ["Si", 0.4348, 0.6436, 0.4669], ["N", 0.6414, 0.3683, 0.492], ["Si", 0.6584, 0.4835, 0.6246], ["O", 0.689, 0.5925, 0.5771], ["Si", 0.2963, 0.011, 0.2963], ["N", 0.4589, 0.7132, 0.8289], ["Si", 0.2171, 0.6806, 0.515], ["Si", 0.3015, 0.8782, 0.8536], ["Si", 0.971, 0.9833, 0.5844], ["N", 0.5029, 0.9446, 0.3677], ["N", 0.9988, 0.1564, 0.2908], ["Si", 0.8629, 0.2428, 0.4509], ["N", 0.7514, 0.9987, 0.6691], ["O", 0.9252, 0.8991, 0.8984], ["Si", 0.8165, 0.6468, 0.3522], ["N", 0.9672, 0.6971, 0.8584], ["Si", 0.7995, 0.3521, 0.3527], ["Si", 0.7922, 0.3783, 0.7877], ["O", 0.4045, 0.8717, 0.8986], ["Si", 0.3612, 0.3849, 0.6545], ["N", 0.2877, 0.6769, 0.5748], ["N", 0.2544, 0.0076, 0.3631], ["N", 0.5849, 0.3081, 0.596], ["Si", 0.7778, 0.4778, 0.4488], ["O", 0.0158, 0.9249, 0.8048], ["N", 0.2575, 0.2025, 0.7998], ["Si", 0.5116, 0.817, 0.8825], ["N", 0.0248, 0.6623, 0.7459], ["Si", 0.1386, 0.3989, 0.4793], ["Si", 0.1961, 0.3861, 0.7228], ["O", 0.4658, 0.1918, 0.8543], ["N", 0.6842, 0.1783, 0.3505], ["Si", 0.3005, 0.4162, 0.3868], ["O", 0.4459, 0.1762, 0.7455], ["Si", 0.6791, 0.9193, 0.6116], ["N", 0.2713, 0.2771, 0.7047], ["Si", 0.8603, 0.6176, 0.717], ["N", 0.5373, 0.4978, 0.6615], ["Si", 0.3307, 0.3801, 0.8195], ["O", 0.4999, 0.4979, 0.8084], ["Si", 0.4665, 0.7559, 0.5671], ["Si", 0.9966, 0.7449, 0.4986], ["Si", 0.1694, 0.2016, 0.3038], ["N", 0.5838, 0.9442, 0.5596], ["Si", 0.9216, 0.4818, 0.6213], ["N", 0.308, 0.7088, 0.7357], ["Si", 0.4946, 0.6353, 0.6768], ["N", 0.0251, 0.2987, 0.7141], ["N", 0.795, 0.8821, 0.5777], ["N", 0.1152, 0.7449, 0.5437], ["N", 0.2132, 0.9716, 0.872], ["O", 0.9291, 0.5997, 0.4681], ["Si", 0.1023, 0.435, 0.3079], ["N", 0.1045, 0.3368, 0.5445], ["N", 0.7894, 0.2247, 0.5286], ["N", 0.8626, 0.7744, 0.7154], ["O", 0.9392, 0.4567, 0.8181], ["N", 0.7161, 0.5637, 0.4107], ["Si", 0.5492, 0.6542, 0.3562], ["N", 0.4675, 0.4775, 0.3585], ["O", 0.3622, 0.7459, 0.481], ["Si", 0.1882, 0.9534, 0.6565], ["Si", 0.6134, 0.0725, 0.4076], ["O", 0.219, 0.4839, 0.3557], ["Si", 0.0325, 0.6303, 0.8141], ["N", 0.0002, 0.73, 0.3539], ["N", 0.89, 0.3179, 0.6271], ["O", 0.3434, 0.0759, 0.5448], ["N", 0.4992, 0.2649, 0.3934], ["O", 0.1948, 0.851, 0.2755], ["O", 0.8489, 0.4801, 0.5632], ["Si", 0.7891, 0.9, 0.8697], ["N", 0.2037, 0.7046, 0.8322], ["Si", 0.5797, 0.0397, 0.3122], ["N", 0.4918, 0.7105, 0.4076], ["Si", 0.2918, 0.1546, 0.8584], ["N", 0.9952, 0.1436, 0.6118], ["N", 0.6597, 0.8734, 0.9104], ["N", 0.8151, 0.5282, 0.6589], ["Si", 0.1461, 0.6834, 0.604], ["Si", 0.5133, 0.1371, 0.794], ["N", 0.7181, 0.7329, 0.331], ["H", 0.2726, 0.1548, 0.2325], ["H", 0.9568, 0.1096, 0.2558], ["H", 0.6783, 0.8431, 0.2023], ["H", 0.1758, 0.6174, 0.2421], ["H", 0.9131, 0.0853, 0.8073], ["H", 0.7913, 0.1034, 0.8388], ["H", 0.8651, 0.6418, 0.8693], ["H", 0.5333, 0.2808, 0.8696]]}, "structure_after_r2scan": {"lattice_angstrom": [[11.0, 0.0, 0.0], [-5.5, 9.526, 0.0], [0.0, 0.0, 25.545]], "sites_fractional": [["Mo", 0.129, 0.719, 0.0691], ["S", 0.7959, 0.3859, 0.007], ["S", 0.7956, 0.3855, 0.1291], ["Mo", 0.2958, 0.0528, 0.0689], ["S", 0.9636, 0.7203, 0.0076], ["S", 0.9615, 0.718, 0.1302], ["Mo", 0.1292, 0.2194, 0.0685], ["S", 0.7982, 0.886, 0.0079], ["S", 0.7956, 0.8887, 0.1281], ["Mo", 0.2956, 0.5523, 0.0684], ["S", 0.9637, 0.2201, 0.0066], ["S", 0.9618, 0.219, 0.1293], ["Mo", 0.4627, 0.8864, 0.0679], ["S", 0.1294, 0.5533, 0.0073], ["S", 0.1291, 0.5515, 0.1297], ["Mo", 0.4623, 0.386, 0.0678], ["S", 0.1293, 0.0524, 0.0077], ["S", 0.1298, 0.0535, 0.1301], ["Mo", 0.6295, 0.7194, 0.0677], ["S", 0.295, 0.386, 0.0073], ["S", 0.2963, 0.3859, 0.1295], ["Mo", 0.7959, 0.0538, 0.0673], ["S", 0.4619, 0.7186, 0.0068], ["S", 0.4628, 0.7199, 0.129], ["Mo", 0.629, 0.2187, 0.068], ["S", 0.2939, 0.8857, 0.0081], ["S", 0.2969, 0.8862, 0.1299], ["Mo", 0.7958, 0.5527, 0.0682], ["S", 0.4615, 0.2182, 0.0068], ["S", 0.4635, 0.2202, 0.1294], ["Mo", 0.9634, 0.886, 0.0692], ["S", 0.6295, 0.5527, 0.0065], ["S", 0.6289, 0.5523, 0.1289], ["Mo", 0.9627, 0.3859, 0.0682], ["S", 0.6287, 0.0529, 0.0064], ["S", 0.6293, 0.0523, 0.1291], ["N", 0.2389, 0.7323, 0.371], ["N", 0.6864, 0.199, 0.7998], ["O", 0.7605, 0.473, 0.7611], ["N", 0.7448, 0.0504, 0.4477], ["Si", 0.1834, 0.7175, 0.7174], ["N", 0.1907, 0.7845, 0.6573], ["Si", 0.6545, 0.046, 0.5061], ["O", 0.8695, 0.7548, 0.5116], ["Si", 0.3007, 0.6295, 0.7976], ["N", 0.8547, 0.048, 0.8383], ["O", 0.1228, 0.5228, 0.4881], ["O", 0.6856, 0.7536, 0.2298], ["N", 0.2512, 0.4495, 0.7902], ["Si", 0.0283, 0.8605, 0.8643], ["Si", 0.5085, 0.2113, 0.4599], ["Si", 0.1595, 0.8317, 0.3948], ["Si", 0.1595, 0.2143, 0.5712], ["N", 0.3272, 0.1552, 0.4607], ["Si", 0.5773, 0.661, 0.7994], ["O", 0.7263, 0.7517, 0.8292], ["Si", 0.7151, 0.3216, 0.5484], ["O", 0.9537, 0.3672, 0.3291], ["O", 0.0551, 0.9144, 0.6254], ["N", 0.1283, 0.2965, 0.2735], ["N", 0.1334, 0.5707, 0.2772], ["O", 0.3214, 0.298, 0.8841], ["Si", 0.722, 0.7132, 0.544], ["O", 0.4132, 0.9598, 0.8102], ["N", 0.3229, 0.2775, 0.5977], ["N", 0.4837, 0.7068, 0.312], ["Si", 0.3208, 0.1521, 0.3937], ["N", 0.9306, 0.0065, 0.7294], ["Si", 0.2902, 0.1452, 0.7412], ["Si", 0.9357, 0.1314, 0.6846], ["Si", 0.6495, 0.7988, 0.2852], ["Si", 0.0044, 0.9098, 0.7443], ["N", 0.1737, 0.9726, 0.7225], ["N", 0.8231, 0.3455, 0.4206], ["N", 0.0307, 0.2643, 0.4423], ["Si", 0.4093, 0.1787, 0.5937], ["N", 0.5439, 0.7444, 0.6284], ["N", 0.2703, 0.1236, 0.2731], ["N", 0.1299, 0.8679, 0.4605], ["N", 0.3194, 0.4962, 0.6771], ["Si", 0.7693, 0.8578, 0.7127], ["Si", 0.1342, 0.6986, 0.3149], ["N", 0.539, 0.0739, 0.4661], ["Si", 0.9466, 0.2516, 0.5775], ["Si", 0.5965, 0.4137, 0.3695], ["N", 0.2321, 0.2283, 0.3687], ["O", 0.672, 0.9598, 0.2787], ["N", 0.7426, 0.4486, 0.328], ["N", 0.1027, 0.0547, 0.5375], ["Si", 0.22, 0.0251, 0.501], ["O", 0.4647, 0.0371, 0.2798], ["N", 0.5525, 0.6769, 0.5217], ["N", 0.6003, 0.7174, 0.7336], ["N", 0.3157, 0.4535, 0.4552], ["O", 0.3468, 0.0728, 0.6443], ["Si", 0.411, 0.7561, 0.3654], ["Si", 0.4415, 0.6307, 0.4675], ["N", 0.6469, 0.3526, 0.4926], ["Si", 0.6622, 0.4712, 0.626], ["O", 0.6949, 0.5804, 0.5784], ["Si", 0.3044, 0.9977, 0.2974], ["N", 0.4595, 0.7016, 0.8314], ["Si", 0.2239, 0.6685, 0.5163], ["Si", 0.3003, 0.8654, 0.8564], ["Si", 0.9761, 0.9703, 0.5858], ["N", 0.5112, 0.9301, 0.3671], ["N", 0.0053, 0.1397, 0.2906], ["Si", 0.8711, 0.2292, 0.4495], ["N", 0.7568, 0.9872, 0.6705], ["O", 0.9242, 0.889, 0.8997], ["Si", 0.8217, 0.6321, 0.3522], ["N", 0.9683, 0.6847, 0.8621], ["Si", 0.8061, 0.3385, 0.3523], ["Si", 0.7943, 0.3617, 0.7888], ["O", 0.4005, 0.856, 0.9018], ["Si", 0.3654, 0.3731, 0.6565], ["N", 0.294, 0.6659, 0.5764], ["N", 0.2606, 0.9931, 0.3638], ["N", 0.5897, 0.2959, 0.5975], ["Si", 0.7836, 0.4629, 0.4495], ["O", 0.0176, 0.9083, 0.8064], ["N", 0.2614, 0.1908, 0.8018], ["Si", 0.5105, 0.8056, 0.8852], ["N", 0.0256, 0.6518, 0.7489], ["Si", 0.1453, 0.3869, 0.4804], ["Si", 0.1975, 0.3734, 0.7244], ["O", 0.4697, 0.1825, 0.8557], ["N", 0.6925, 0.1638, 0.3501], ["Si", 0.3063, 0.4024, 0.3881], ["O", 0.4482, 0.1627, 0.7473], ["Si", 0.6842, 0.9075, 0.613], ["N", 0.2748, 0.2652, 0.7068], ["Si", 0.8615, 0.6034, 0.7187], ["N", 0.5415, 0.487, 0.6629], ["Si", 0.3328, 0.3684, 0.8212], ["O", 0.5023, 0.4873, 0.8113], ["Si", 0.4725, 0.7438, 0.5676], ["Si", 0.0018, 0.7312, 0.4993], ["Si", 0.1765, 0.1887, 0.3047], ["N", 0.5911, 0.932, 0.5602], ["Si", 0.9264, 0.4734, 0.6219], ["N", 0.3081, 0.696, 0.7381], ["Si", 0.4974, 0.6239, 0.6781], ["N", 0.0261, 0.2839, 0.7166], ["N", 0.8001, 0.8685, 0.5799], ["N", 0.1206, 0.7319, 0.5448], ["N", 0.2138, 0.9613, 0.8748], ["O", 0.9337, 0.5855, 0.4693], ["Si", 0.1098, 0.4212, 0.3083], ["N", 0.1099, 0.3236, 0.5453], ["N", 0.7947, 0.2121, 0.5306], ["N", 0.8616, 0.7591, 0.7179], ["O", 0.9391, 0.4444, 0.8204], ["N", 0.7227, 0.5485, 0.411], ["Si", 0.5557, 0.6409, 0.3568], ["N", 0.4736, 0.4642, 0.3601], ["O", 0.3699, 0.7335, 0.4828], ["Si", 0.1929, 0.9406, 0.6582], ["Si", 0.6204, 0.0576, 0.4076], ["O", 0.2262, 0.4701, 0.3559], ["Si", 0.0319, 0.6174, 0.8169], ["N", 0.0059, 0.7146, 0.3541], ["N", 0.9045, 0.3139, 0.6281], ["O", 0.3489, 0.0637, 0.5461], ["N", 0.5049, 0.2498, 0.3938], ["O", 0.2021, 0.8379, 0.2762], ["O", 0.8529, 0.469, 0.5639], ["Si", 0.7914, 0.8934, 0.8697], ["N", 0.2036, 0.6921, 0.8346], ["Si", 0.5881, 0.025, 0.3118], ["N", 0.4974, 0.6973, 0.4081], ["Si", 0.2945, 0.1438, 0.8606], ["N", 0.9994, 0.131, 0.6132], ["N", 0.6632, 0.8732, 0.9106], ["N", 0.8205, 0.518, 0.6597], ["Si", 0.1528, 0.6722, 0.6051], ["Si", 0.5152, 0.1233, 0.7959], ["N", 0.7237, 0.7182, 0.3314], ["H", 0.2988, 0.1556, 0.2356], ["H", 0.966, 0.09, 0.2559], ["H", 0.6918, 0.8047, 0.1983], ["H", 0.1873, 0.6061, 0.2433], ["H", 0.9185, 0.0766, 0.8067], ["H", 0.7977, 0.0971, 0.838], ["H", 0.8709, 0.6254, 0.8771], ["H", 0.5376, 0.274, 0.8692]]}, "definitions": "The barrier for holes is the channel's valence edge less the insulator's, and that for electrons is the insulator's conduction edge less the channel's. By our own rule, the glass's valence edge passes over one filled level for every 20 anions, which in oxides usually puts it 0.2 to 0.7 eV under the highest, and with nitrogen can put it further. Its conduction edge passes over up to as many empty levels that are spread over fewer than ten atoms.", "notes_on_the_results": {"why_null": "Most of this design's stacks have no gap, so charge can cross their interfaces and pin the line-up. The mean barriers are left null, as are those of each stack with no gap."}, "run_times": ["r²SCAN and HSE06 on the channel in our DFT code, 2 runs (3 to 12 atoms): 8 to 30 s each on 16 vCPUs (AMD EPYC, Intel Xeon).", "melt, quench and vibrations of the glass with PET-MAD, 6 runs (129 atoms): 2,822 to 3,154 s each on 4 vCPUs (AMD EPYC).", "r²SCAN relaxation of the glass in our DFT code, 5 runs (129 atoms): 83 to 142 s each on 16 vCPUs (AMD EPYC, Intel Xeon).", "levels of the glass in our DFT code, once with HSE06 and twice with dielectric-dependent PBE0, 5 runs (129 atoms): 141 to 441 s each on 16 vCPUs (AMD EPYC, Intel Xeon).", "r²SCAN relaxation of the glass in our DFT code, with no result: 363 s on 16 vCPUs (Intel Xeon).", "melt and quench of the film with PET-MAD, 16 runs (150 atoms): 1,749 to 3,215 s each on 4 vCPUs (AMD EPYC).", "relaxation of the sheet on the film with PET-MAD and D3, 16 runs (186 atoms): 266 to 916 s each on 4 vCPUs (AMD EPYC, Intel Xeon).", "r²SCAN+rVV10 relaxation of the stack in our DFT code, 16 runs (186 atoms): 59 to 168 s each on 16 vCPUs (AMD EPYC)."]}